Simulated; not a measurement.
{"material": "amorphous Si₇₈La₂₂ oxynitride with 35% N", "nominal_atomic_percent": {"La": 8.43, "N": 21.58, "O": 40.08, "Si": 29.9}, "how_its_cells_were_made": "The learned potential PET-MAD-S 1.6 cooled 6 melts of about 100 atoms (starting temperature 3700 to 4400 K) at 81 to 97 K/ps, with its pressure corrected to DFT's, to 45% of their starting temperature, and then to 300 K in a few ps. VASP, in r²SCAN+rVV10 without spin, then relaxed each glass's atoms and volume at 0 K. Springs kept the hot anions from pairing. So fast a quench leaves more disorder than a real glass has, and the composition may really crystallise or unmix.", "cell": "Number 4 of 6. One cell's values scatter about the glass's.", "atoms_in_the_cell": {"La": 9, "N": 21, "O": 40, "Si": 29}, "structure": {"method": "A learned potential's quench, last relaxed in r²SCAN+rVV10 by our DFT code.", "cubic_cell_side_angstrom": 10.972, "positions_angstrom": {"La": [[9.1, 1.75, 10.62], [3.61, 4.6, 2.28], [6.55, 7.66, 8.2], [0.44, 8.0, 9.48], [3.02, 7.06, 5.77], [5.13, 0.18, 8.29], [4.7, 1.26, 4.63], [9.77, 2.25, 3.97], [6.8, 5.52, 0.22]], "N": [[1.36, 9.12, 0.51], [5.74, 10.16, 4.06], [0.08, 5.36, 8.53], [2.36, 4.41, 6.93], [10.72, 6.18, 0.01], [9.57, 7.37, 4.36], [3.11, 6.99, 1.95], [5.66, 3.2, 0.86], [0.71, 0.89, 10.42], [1.98, 3.01, 8.94], [6.72, 5.03, 8.41], [0.94, 2.62, 5.2], [9.75, 9.24, 6.03], [1.54, 0.51, 2.07], [5.96, 3.29, 3.6], [4.73, 6.93, 10.25], [9.04, 1.02, 5.93], [3.11, 1.51, 6.73], [8.71, 4.24, 9.97], [5.27, 8.89, 1.56], [7.86, 9.97, 2.26]], "O": [[0.45, 7.37, 2.35], [7.76, 3.14, 5.48], [9.14, 4.21, 7.25], [6.24, 1.22, 6.43], [2.58, 7.69, 8.3], [0.01, 3.44, 10.57], [9.69, 10.84, 8.32], [5.07, 9.44, 9.7], [2.4, 9.13, 3.07], [1.17, 8.08, 5.34], [7.22, 9.94, 8.11], [3.46, 2.23, 2.87], [8.9, 6.23, 2.05], [2.16, 2.89, 0.77], [2.4, 4.96, 4.36], [7.14, 8.11, 5.65], [7.8, 2.38, 8.13], [9.89, 4.48, 3.7], [6.16, 1.12, 10.13], [5.59, 4.66, 5.89], [9.05, 6.69, 6.88], [7.0, 7.84, 10.61], [4.85, 8.84, 6.42], [4.6, 3.34, 8.02], [0.2, 5.3, 5.85], [8.4, 10.37, 10.49], [8.18, 2.47, 1.92], [0.59, 0.22, 6.56], [3.81, 1.01, 0.46], [9.6, 8.39, 0.72], [0.07, 9.97, 3.8], [5.52, 6.1, 2.1], [5.92, 0.91, 1.95], [10.14, 10.86, 1.22], [2.31, 0.25, 4.65], [2.55, 5.48, 9.57], [4.9, 7.64, 4.09], [9.14, 8.33, 8.9], [7.59, 5.51, 4.32], [4.44, 6.07, 7.73]], "Si": [[5.7, 8.79, 5.03], [1.64, 4.65, 8.49], [6.59, 2.64, 2.19], [8.58, 9.82, 8.96], [5.36, 4.7, 7.52], [8.05, 4.0, 8.44], [2.75, 1.59, 1.6], [8.88, 9.79, 1.04], [1.58, 10.46, 3.42], [0.77, 10.72, 0.69], [10.29, 4.88, 10.09], [6.26, 10.09, 2.45], [10.12, 5.45, 7.05], [9.97, 10.83, 6.67], [6.73, 4.2, 4.78], [1.66, 1.23, 5.86], [3.57, 6.67, 9.1], [3.05, 2.92, 7.6], [1.3, 2.43, 10.37], [5.33, 1.59, 0.42], [5.44, 8.37, 10.85], [10.76, 8.62, 4.73], [4.67, 7.48, 2.4], [1.87, 8.12, 1.85], [8.75, 7.89, 5.76], [10.18, 7.01, 1.34], [7.73, 1.84, 6.53], [9.07, 5.85, 3.66], [1.43, 4.22, 5.45]]}}, "density": {"method": "The volume that VASP's r²SCAN+rVV10 gave after the learned potential's quench.", "known_error": "It was 4% from the measured density (root mean square) in 45 oxide glasses and dense films.", "g_per_cm3": 3.77}, "thermal_conductivity": {"method": "Calculated by the harmonic theory of Allen and Feldman, in r²SCAN+rVV10 without spin, by our plane-wave PAW DFT code. That relaxed the cell's atoms again at its volume, to 0.003 eV/Å, and found its force constants by perturbation theory, at 500 eV and Γ. They were interpolated to 4×4×4 wavevectors, with the long-ranged forces of the Born charges. A mode's diffusivity sums its couplings to the others by the heat flux, and we gave that sum's delta function a Gaussian's standard deviation of 1.5 meV, which is four spacings of the lower half of the modes. The modes have Bose–Einstein statistics, and the structure is frozen at every temperature. Anharmonicity, the long free paths of sound waves, any electrons' heat and a film's interfaces are left out.", "known_error": "It usually reads low, and it failed its check on films. For about 55 bulk oxide glasses at room temperature, it gave a median 0.8 of the measured value, and 0.65 to 1.1 for eight in ten. About a quarter of those were measured as diffusivities, which we multiplied by our own heat capacities. For 19 oxide and nitride films the median was 0.8 too, but that range was 0.5 to 1.6, and it predicted the changes between one laboratory's films no better than assuming none. In–Zn and In–Ga–Zn oxides read 0.45 to 0.75, and no oxide of Hf or Zr could be checked. Other temperatures are nearly unchecked, and the cold values can be much lower still, as Si₃N₄'s was at 100 K.", "at_300_k_w_per_m_k": 0.794, "along_x_y_and_z_at_300_k_w_per_m_k": [0.794, 0.822, 0.766], "by_temperature_w_per_m_k": {"100 K": 0.364, "150 K": 0.526, "200 K": 0.644, "250 K": 0.73, "300 K": 0.794, "400 K": 0.88, "500 K": 0.933, "600 K": 0.967}}, "dielectric_response": {"method": "Perturbation theory in r²SCAN+rVV10 by our DFT code, on a shifted 2×2×2 mesh, with the ions' part from the harmonic modes at Γ. One soft mode can dominate that part in a cell.", "known_error": "These weren't themselves checked against measurements. In 356 oxide cells both constants were a median 2% above those of a method in VASP, whose static constant erred by about 25% against measured oxides. That one was 1.6 to 1.8 times too high for five of nine films with much La or Zr, and only 0.4 to 0.6 of the four highest measured constants, those of Nb₂O₅, SrTa₂O₆, LaLuO₃ and a bismuth borate.", "electronic_dielectric_constant": 3.36, "static_dielectric_constant": 10.8, "mean_born_charges_e": {"La": 3.99, "N": -2.31, "O": -2.01, "Si": 3.21}}, "run_times": ["r²SCAN+rVV10 relaxation, perturbation theory with a field and Allen–Feldman sums in our DFT code (99 atoms): 469 s on 16 vCPUs (AMD EPYC)."]}